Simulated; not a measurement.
{"film": "amorphous In–Ga–Zn oxide (In:Ga:Zn = 2:1:2)", "defect": "one N in place of an O", "series": "N atoms in place of O in amorphous In–Ga–Zn oxide (In:Ga:Zn = 2:1:2), from site to site", "method": "Plane-wave PAW DFT in our DFT code, at the one k-point (¼, ¼, ¼) and at the film's own fixed lattice. r²SCAN found the structures, with the middle of a smooth cutoff at 330 eV in the searches and then at 540 eV. HSE06, DD-PBE0 and HISS are single points at those structures, at 510 eV. DD-PBE0 has 1/ε∞ = 0.265 of exact exchange, by the film's calculated ε∞, and HISS is a double range-separated hybrid. An even number of electrons was relaxed without spin, and then tested for a lower magnetic state in r²SCAN, but not in the hybrids. \"HSE06, relaxed\" is no single point, but has each structure converged again in HSE06. At each charge DFT relaxed starting structures about the site. Where a first round of those gave a form of the wanted sort, with an even number of electrons, a learned potential proposed more. The lowest form of that sort was taken, which needn't be the lowest in the cell. Where hops were searched, it then settled, step by step, into any lower minimum that it reaches with its charge kept, either over less than 0.2 eV or, if that minimum is no hop away, by a way no higher than its lowest hop. The film wasn't annealed about it. At −1 it's the ion N³⁻ at the chosen O's site, or within 2.5 Å of it. At 0 that N has one hole, and at +1 it's bonded to a neighbouring O, wherever the two then lie. A lone N with two holes, or one that is bonded to several O, wasn't searched. A single hole counts as trapped if two atoms have at least 0.45 of its spin in r²SCAN, by Hirshfeld's moments. r²SCAN tends to spread a hole, and to distort the film too little about it. It may find none where a hybrid would, and the hybrids' single points may bind one too weakly. That, or a missed form, would make the correlation energy U too low. A formation energy has the Fermi level at the same method's conduction edge, counts N from ½N₂ and O from ½O₂ at rest, and has Kumagai and Oba's correction for a charge's images. A level (q/q′) is the Fermi level at which those charges' lowest forms tie. Unless they say otherwise, levels are counted from the same method's conduction edge in the perfect cell, with its atoms at rest, so a positive one is in the band. The valence edge is that cell's highest filled level, and a level under it means that the holes would rather be in the band. Two charges' forms may lie at different places, and what is calculated from both then includes the energy of that move. The edges are from a 2×2×2 mesh through Γ. Electrons that spread over more than a quarter of the atoms are the band's, and give no value. Atoms' charges and spins, lengths and harmonic wavenumbers are r²SCAN's, the last with all but the defect's own atoms held. A free energy adds the ideal gases, those atoms' modes and an O₂'s spin states, less the chosen O's three modes for each O of the film that those atoms include or replace, and no other change in the film's vibrations or edges. To see whether the glass itself had relaxed, each of r²SCAN's forms was undone and relaxed, which can miss a gain. A form one hop away wasn't, and may include one. It's the end of a hop that was recorded, and others may end lower. In, Ga and Zn count as bonded to O, F or N within 2.65, 2.35 and 2.5 Å, and to Cl within 0.35 more. Two anions are bonded within 2.1 Å, or 2.3 with Cl. A metal's count of O leaves out an added O₂. Its bond to O is broken or made if it passes that length by 0.15 Å on both sides. Coordinates are in Å from the middle of the defect's anions, or from the O that has most of a lone hole, as are a form's distances to the chosen site and to other forms. The film's change leaves out any atom that is added or taken out, with its bonds.", "film's_making": "The film is modelled by 7 cubic, periodic and stoichiometric cells of 161 atoms, with no surface and no hydrogen of their own. A learned potential cooled each from a melt, at 10 K/ps from 1,900 to 700 K, at no pressure. 1 more of this film's cells was dropped for beginning to crystallise. r²SCAN relaxed the cells to zero pressure, though a cube keeps a shear stress of about 1 GPa, and aged them: it put a vacancy (neutral, and +2) or a proton at each O, or a hydride beside each metal atom, relaxed, undid that and relaxed again, and kept any form that was over 0.04 eV lower with no O–O or metal–metal bond. A wider search can still find lower ones. A sputtered or ALD film isn't made so, and its structure may differ.", "known_errors": "At 30 sites of ten such defects in three compositions, r²SCAN's search was repeated with up to twice the starts and other random shakes. Of their 55 forms, 51 kept their energy within 0.05 eV. The other four differed by 0.3 to 0.5 eV (20 to 35% of r²SCAN's mean gap), two each way, so a search can miss a lower form. In cells four times as large, relaxed again in r²SCAN at the lower cutoff and with no new search, 55 formation energies moved by 0.13 eV, and 39 levels by 0.12 (root mean squares; both about 9% of that gap). Those of charged added O, of two holes and of two trapped electrons moved by up to 0.5. At the same structures, 16 r²SCAN levels differed in VASP by 0.04 eV, and 47 formation energies by 0.08 (root mean squares; 3 and 6% of that gap). From each method's conduction edge, 27 two-electron levels of added O, and of N, F or Cl in an O's place, lay on average 0.60 eV higher in r²SCAN than in the RPA with G₀W₀'s edge, and 0.42 higher in HSE06 (20 and 14% of G₀W₀'s gap). DD-PBE0's and HISS's differed from the RPA's by 2 and 4% of it (root mean squares).", "lab_check": "No energy or level of this defect in an amorphous film was compared with a measurement, so those and their trends with composition are unchecked. In crystals, the enthalpies of making Zn₃N₂, GaN and InN from their metals' oxides and N₂, with O₂ given off, were compared with measured ones, at 298 K and with r²SCAN's harmonic modes. HSE06's were 8% too low (0.39 eV for each N; a root mean square), which misses our bar of 0.2 eV, DD-PBE0's 8%, r²SCAN's 6% and HISS's 3%. HSE06's changes between metals were off by 22% of the measured changes, within our bar of 50%. In crystalline ZnO, the (0/−1) level's depth under the conduction edge was compared with a measured optical threshold. HSE06's was 45% too shallow (0.95 eV), which misses our bar of 0.3 eV, r²SCAN's 72%, DD-PBE0's 30% and HISS's 27%, though a threshold can overstate a level's depth. There HSE06 puts most of the neutral form's hole on N, as is observed. The level's change between oxides is unchecked. HSE06's gap of amorphous InGaZnO₄ is 21% under measured ones, and DD-PBE0's and HISS's are 8 to 9% over.", "cell": {"atoms": "In28 Ga14 Zn28 O91", "side_Å": 12.69, "film's_density_g/cm³": 6.03}, "site": "cell 7, site 71 (In2Ga), an O that was chosen at random, apart from its cell's others", "that_O_in_the_perfect_film": {"its_metals_(and_how_many_O_each_has)": "Ga at 1.90 Å (5 O), In at 2.04 Å (4 O), In at 2.11 Å (6 O)", "Bader_charge_e": -1.29, "electron's_potential_energy_over_the_mean_at_O_eV": 0.12, "atoms_within_3.5_Å_of_it_xyz": "O 0.00 0.00 0.00; Ga -1.64 -0.94 0.13; In -0.26 2.02 -0.21; In 1.23 -1.06 1.34; O -0.58 -2.31 1.22; O -2.41 -0.01 -1.37; O -2.43 -0.19 1.74; O 1.87 -2.56 -0.48; O 1.48 2.56 -1.24; O 0.84 2.73 1.50; Ga 1.24 -2.12 -2.17; O 3.17 -0.44 1.03; Zn -1.46 -0.87 -2.92; O 0.52 -0.43 3.31; O -0.52 -2.43 -2.33; O -2.16 2.64 0.24; O 2.55 -0.69 -2.18; O -0.08 0.41 -3.40"}, "cell's_gap_eV": {"r²SCAN": 1.11, "HSE06": 2.23, "DD-PBE0": 3.07, "HISS": 3.14, "HSE06, relaxed": 2.27}, "calculated_static_permittivity_in_the_correction": 13.2, "charges": [{"charge": "+1", "starting_structures": "42", "it_is": "N bonded to an O", "bonds": ["O–N at 1.520 Å"], "its_anions": [{"atom": "O", "its_metals_(and_how_many_O_each_has)": "Zn at 2.19 Å (4 O), In at 2.24 Å (6 O)", "Bader_charge_e": -0.86}, {"atom": "N", "its_metals_(and_how_many_O_each_has)": "Ga at 1.92 Å (3 O), In at 2.13 Å (3 O), In at 2.21 Å (5 O)", "Bader_charge_e": -0.89}], "from_the_chosen_site_Å": 1.51, "film's_change": {"furthest_move": "Zn by 0.99 Å", "move_over_0.5_Å": "1 Zn, 2 O, 1 Ga and 1 In", "bonds_broken": "1 In–O, 1 Ga–O and 3 Zn–O", "bonds_made": "1 In–O, 1 Ga–O and 1 Zn–O"}, "atoms_within_3.5_Å_xyz": "O -0.55 0.03 0.53; N 0.55 -0.03 -0.53; Ga -0.37 -1.34 -1.59; In 0.76 1.98 -1.18; In 2.25 -1.15 0.33; In -0.31 -1.62 2.02; Zn -1.39 1.99 1.04; O 0.50 -2.60 0.21; O -1.65 -0.25 -2.41; O 1.62 -0.58 2.38; O -1.15 2.74 -0.82; O 1.91 2.64 0.50; O -0.33 2.08 2.64", "its_own_atoms'_wavenumbers_cm⁻¹": [752, 687, 573, 401, 263, 217], "formation_energy_eV": {"r²SCAN": 5.34, "HSE06": 5.43, "DD-PBE0": 5.81, "HISS": 6.02, "HSE06, relaxed": 5.44}, "of_which_the_images'_correction_in_r²SCAN_eV": 0.1, "to_add_for_a_free_energy_eV": {"against": "1 bar of N₂ and 0.2 bar of O₂", "100 °C": -0.07}}, {"charge": "0", "starting_structures": "8, of which 1 shared their charge with a band, or had no bond to hold it and 1 spread the hole over many atoms", "its_anions": [{"atom": "N", "its_metals_(and_how_many_O_each_has)": "Ga at 1.93 Å (4 O), In at 2.11 Å (3 O), In at 2.16 Å (5 O)", "Bader_charge_e": -1.12, "spin": 0.8}], "atoms_with_at_least_0.1_of_the_hole's_spin": [{"atom": "N", "its_metals_(and_how_many_O_each_has)": "Ga at 1.93 Å (4 O), In at 2.11 Å (3 O), In at 2.16 Å (5 O)", "Bader_charge_e": -1.12, "spin": 0.8, "is_the_defect's_own_atom": true}], "from_the_chosen_site_Å": 0.1, "film's_change": {"furthest_move": "O by 0.19 Å"}, "atoms_within_3.5_Å_xyz": "N 0.00 0.00 0.00; Ga -1.62 -1.05 0.08; In -0.22 2.07 -0.30; In 1.30 -1.14 1.29; O -0.53 -2.42 1.21; O -2.52 -0.17 -1.42; O -2.36 -0.27 1.70; O 0.88 2.69 1.46; O 1.58 2.54 -1.29; O 1.92 -2.64 -0.52; O 0.58 -0.50 3.27; Ga 1.28 -2.22 -2.21; O -2.15 2.62 0.20; O -0.06 0.31 -3.40; Zn -1.45 -0.97 -2.95; O -0.48 -2.49 -2.31; O 3.26 -0.55 1.02; O 2.58 -0.76 -2.20", "formation_energy_eV": {"r²SCAN": 4.69, "HSE06": 4.76, "DD-PBE0": 4.77, "HISS": 4.86, "HSE06, relaxed": 4.76}}, {"charge": "−1", "starting_structures": "24", "it_is": "a nitride ion", "its_anions": [{"atom": "N", "its_metals_(and_how_many_O_each_has)": "Ga at 1.93 Å (4 O), Ga at 1.94 Å (3 O), In at 2.07 Å (3 O), In at 2.18 Å (5 O)", "Bader_charge_e": -1.58}], "from_the_chosen_site_Å": 0.23, "film's_change": {"furthest_move": "Ga by 1.13 Å", "move_over_0.5_Å": "1 Ga, 2 O and 1 Zn", "bonds_broken": "1 Ga–O and 1 Zn–O", "bonds_made": "1 Zn–O"}, "atoms_within_3.5_Å_xyz": "N 0.00 0.00 0.00; Ga -1.72 -0.80 0.35; Ga 0.75 -1.07 -1.44; In -0.26 2.06 0.03; In 1.19 -0.87 1.60; O -0.68 -2.21 1.50; O 1.73 -2.25 -0.24; O -2.65 0.04 -1.20; O -0.49 -2.22 -2.17; O -0.21 0.44 -3.13; O -2.51 -0.05 1.94; O 2.44 -0.41 -1.99; O 1.43 2.76 -1.03; Zn -1.69 -0.83 -2.77; O 0.78 2.87 1.71; O 3.19 -0.33 1.33", "its_own_atoms'_wavenumbers_cm⁻¹": [700, 588, 515], "highest_filled_Kohn–Sham_level,_where_it's_over_the_valence_edge_and_lies_at_the_defect,_from_the_conduction_edge_eV": {"HISS": -2.85}, "formation_energy_eV": {"r²SCAN": 3.83, "HSE06": 3.54, "DD-PBE0": 3.19, "HISS": 3.25, "HSE06, relaxed": 3.5}, "of_which_the_images'_correction_in_r²SCAN_eV": 0.11, "to_add_for_a_free_energy_eV": {"against": "1 bar of N₂ and 0.2 bar of O₂", "100 °C": -0.04}}], "between_the_charges'_forms_in_r²SCAN_Å": {"+1 and 0": 1.4, "+1 and −1": 1.7, "0 and −1": 0.3}, "levels_from_the_conduction_edge_eV": {"(+1/−1)": {"r²SCAN": -0.75, "HSE06": -0.94, "DD-PBE0": -1.31, "HISS": -1.38, "HSE06, relaxed": -0.97}, "(+1/0)": {"r²SCAN": -0.65, "HSE06": -0.67, "DD-PBE0": -1.04, "HISS": -1.16, "HSE06, relaxed": -0.68}, "(0/−1)": {"r²SCAN": -0.86, "HSE06": -1.22, "DD-PBE0": -1.58, "HISS": -1.61, "HSE06, relaxed": -1.26}}, "those_levels_over_the_valence_edge_eV": {"(+1/−1)": {"r²SCAN": 0.36, "HSE06": 1.29, "DD-PBE0": 1.76, "HISS": 1.76, "HSE06, relaxed": 1.29}, "(+1/0)": {"r²SCAN": 0.46, "HSE06": 1.57, "DD-PBE0": 2.03, "HISS": 1.98, "HSE06, relaxed": 1.58}, "(0/−1)": {"r²SCAN": 0.25, "HSE06": 1.01, "DD-PBE0": 1.49, "HISS": 1.53, "HSE06, relaxed": 1.0}}, "correlation_energy_U,_the_second_electron's_level_less_the_first's_eV": {"r²SCAN": -0.21, "HSE06": -0.56, "DD-PBE0": -0.54, "HISS": -0.45, "HSE06, relaxed": -0.58}, "stablest_of_these_charges_at_the_conduction_edge,_before_any_hop": {"r²SCAN": "−1", "HSE06": "−1", "DD-PBE0": "−1", "HISS": "−1", "HSE06, relaxed": "−1"}, "those_methods_agree_on_it": true, "formation_energy_of_this_site's_bare_vacancy,_before_any_settling_elsewhere,_by_charge_eV": {"+2": {"r²SCAN": 2.47, "HSE06": 2.51, "DD-PBE0": 3.24, "HISS": 3.37, "HSE06, relaxed": 2.5}, "0": {"r²SCAN": 2.98, "HSE06": 2.77, "DD-PBE0": 2.8, "HISS": 3.17, "HSE06, relaxed": 2.77}}, "energy_of_filling_it_from_½N₂,_with_electrons_at_the_conduction_edge_eV": {"from charge 0 to −1": {"r²SCAN": 0.85, "HSE06": 0.78, "DD-PBE0": 0.38, "HISS": 0.08, "HSE06, relaxed": 0.73}, "from charge +2 to −1": {"r²SCAN": 1.36, "HSE06": 1.03, "DD-PBE0": -0.05, "HISS": -0.11, "HSE06, relaxed": 1.0}}, "note_on_the_runs": "A run of rough relaxations has up to four, with the time of all and the steps of the longest.", "run_times": ["rough r²SCAN relaxations of a search, in our DFT code, 42 runs (161 atoms): 98 to 2,203 s each on 4 vCPUs (AMD EPYC, Intel Xeon).", "relaxations with a learned potential, and not DFT, 2 runs (161 atoms): 4 to 6 s each on one shared H100.", "r²SCAN relaxation and single point, in our DFT code, 3 runs (161 atoms): 241 to 280 s each on 8 vCPUs (AMD EPYC, Intel Xeon).", "single points in HSE06, DD-PBE0, HISS, with the search for lower states, in our DFT code, 3 runs (161 atoms): 41 to 103 s each on one H100.", "HSE06 relaxation and single point, in our DFT code, 3 runs (161 atoms): 25 to 44 s each on one H100.", "r²SCAN force constants by finite differences, in our DFT code, 3 runs (161 atoms): 158 to 576 s each on 8 vCPUs (AMD EPYC, Intel Xeon).", "the molecule N₂ in each method, with its modes, in our DFT code (2 atoms): 119 s on 8 vCPUs (AMD EPYC).", "the molecule O₂ in each method, in our DFT code (2 atoms): 48 s on one H200.", "rough r²SCAN relaxations of a search, in our DFT code (161 atoms): 15 s on one H100.", "r²SCAN relaxation and single point, in our DFT code (161 atoms): 20 s on one H200.", "single points in HSE06, DD-PBE0, HISS, with the search for lower states, in our DFT code (161 atoms): 41 s on one H200.", "HSE06 relaxation and single point, in our DFT code (161 atoms): 20 s on one H200.", "single points in r²SCAN, HSE06, DD-PBE0, HISS, with the search for lower states, in our DFT code (161 atoms): 128 s on one H200.", "single points in HSE06, with the search for lower states, in our DFT code (161 atoms): 36 s on one H200."]}